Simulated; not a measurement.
{"formula": "Rb2PdF5", "space_group": "P4/mmm", "property": "effective masses", "method": {"name": "r²SCAN without spin–orbit coupling or phonons, as the bare bands' conductivity masses, averaged over each edge's carriers at 300 K", "program": "The DFT code and BoltzTraP2 26.3.1", "known_error": "We have no test on magnets, whose masses depend strongly on the functional."}, "notes": ["A carrier's mass is the harmonic mean over directions.", "The distance to the next band is the least at one k-point, among the states within 0.1 eV of the edge.", "The moments are held in their order, which a real crystal may have lost at 300 K. Another order, even of nearly the same energy, can halve or double a heavy mass.", "Values are capped at 50 mₑ. A heavier mass is only rough, and the interpolation's noise can make it far too light.", "The remaining notes are on the crystal's structure and ground state.", "r²SCAN can choose the wrong magnetic order, or give one to a crystal that really has none."], "caution": "Some of these results are doubtful; see the notes after them.", "structure": {"cell": {"a": 6.042, "c": 4.233}, "sites": [["Rb", "2e", 0, 0.5, 0.5], ["Pd", "1a", 0, 0, 0], ["F", "1b", 0, 0, 0.5], ["F", "4j", 0.2294, 0.2294, 0]], "relaxed_in": "r²SCAN", "starting_structure": "a calculated one from the Alexandria database"}, "values": {"electron_mass_mₑ": 0.73, "electron_masses_by_direction_mₑ": {"in the ab plane": "over 50", "along c": 0.25}, "electron_density_of_states_mass_mₑ": 7.2, "effective_density_of_conduction_states_at_300_K_per_cm3": 4.9e+20, "distance_to_the_next_conduction_band_of_its_spin_eV": 0.0, "hole_mass_mₑ": 0.52, "hole_masses_by_direction_mₑ": {"in the ab plane": "over 50", "along c": 0.17}, "hole_density_of_states_mass_mₑ": 6.5, "effective_density_of_valence_states_at_300_K_per_cm3": 4.2e+20, "distance_to_the_next_valence_band_of_its_spin_eV": 1.14}, "ground_state": {"method": "r²SCAN", "program": "dft", "energy_above_hull_meV_per_atom": 2, "magnetic_order": "antiferromagnetic"}, "notes_on_the_results": {"notes": ["Electrons: 77 mₑ in the ab plane and 0.25 along c, with a harmonic mean of 0.73. Their density-of-states mass, with all bands and valleys, is 7.22 mₑ. At the edge's own wavevector, the next band of its spin lies 0.10 eV higher. Among the states within 0.1 eV of the edge, that vertical distance falls to zero.", "Holes: 290 mₑ in the ab plane and 0.17 along c, with a harmonic mean of 0.52. Their density-of-states mass, with all bands and valleys, is 6.52 mₑ. At the edge's own wavevector, the next band of its spin lies 1.28 eV lower. Among the states within 0.1 eV of the edge, that vertical distance falls to about 1.14 eV.", "The gap of these bands, 1.17 eV, is well under HSE06's, 2.97, so a light band's mass is probably too light.", "The magnetic cell is twice as large as the crystal's primitive cell. That folds the bands, so the next band can be the same one, brought from another wavevector.", "The remaining notes are on the crystal's structure and ground state.", "Without a U, the gap in r²SCAN of a compound with moments on an open d shell can be several times too narrow."]}, "run_times": {"this_property": ["r²SCAN single point with band energies, 6 runs (16 atoms, 5×5×5 k-mesh, spin-polarised): from 6 s (bands at 27 k-points) to 61 s (bands at 320 k-points) on 16 vCPUs, summing to 4.0 min.", "r²SCAN single point with band energies (16 atoms, 5×5×5 k-mesh, bands at 2 k-points, spin-polarised): 30 s on 4 vCPUs (Intel Xeon).", "BoltzTraP2, band interpolation and Boltzmann transport (16 atoms, 6 bands, 671 irreducible k-points): 13 s on 4 vCPUs (Intel Xeon).", "Together these used 67 vCPU-minutes."]}}